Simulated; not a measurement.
{"formula": "BaTmAgSe3", "space_group": "Cmcm", "property": "refractive index and optical absorption", "method": {"name": "r²SCAN+rVV10 by independent particles, moved to HSE06's gap, without excitons, local fields, phonons or spin–orbit coupling", "program": "our DFT code", "known_error": "We have no test with 4f electrons held in the core, and in our tests on 54 other crystals with direct gaps over 1.2 eV, it missed the refractive index measured below the gap by 3% on average."}, "notes": ["The 4f electrons of Tm are held in the core, so every transition from or to them is missing, and the real crystal can absorb light below these onsets.", "The onsets share the error of HSE06's gap. In our tests on 80 compounds of Cu or Ag, HSE06 missed the measured gap by 0.35 eV on average, and was usually too narrow.", "Coordinates of k are in the reciprocal axes of the conventional cell.", "The remaining notes are on the crystal's structure and ground state.", "Tm is calculated as trivalent, with its 4f electrons held in the core, so their moment and levels are left out. Its PAW file is pslibrary's, regenerated with an added f projector that was set by agreement with VASP.", "Tm's empty 4f level may really lie below the conduction band, and narrow the gap.", "r²SCAN+rVV10 puts Cu's and Ag's filled d levels too high, so such a compound's gap is typically 0.6 to 1.1 eV too narrow, and can close."], "structure": {"cell": {"a": 4.215, "b": 14.067, "c": 10.576}, "sites": [["Ag", "4c", 0, 0.4672, 0.25], ["Ba", "4c", 0, 0.7507, 0.25], ["Tm", "4a", 0, 0, 0], ["Se", "4c", 0, 0.0777, 0.25], ["Se", "8f", 0, 0.3645, 0.0463]], "relaxed_in": "r²SCAN+rVV10", "starting_structure": "a calculated one from the Alexandria database"}, "values": {"refractive_index_at_long_wavelengths": 2.56, "electronic_permittivity": 6.58, "refractive_index_at_589_nm": 2.76, "refractive_index_at_589_nm_by_polarisation": {"along a": 2.8, "along b": 2.71, "along c": 2.77}, "birefringence_at_long_wavelengths": 0.053, "birefringence_at_589_nm": 0.085, "abbe_number": null, "onset_of_direct_absorption_at_1_per_μm_eV": 2.5, "onset_above_band_gap_eV": 0.46, "onset_of_direct_absorption_at_10_per_μm_eV": 3.66, "direct_absorption_at_589_nm_per_μm": 0, "efficiency_of_an_ideal_solar_cell_0.5_μm_thick_by_direct_absorption_percent": 9.2}, "ground_state": {"method": "r²SCAN+rVV10", "program": "our DFT code", "energy_above_hull_meV_per_atom": 0, "magnetic_order_without_4f_moments": "none"}, "notes_on_the_results": {"notes": ["Every transition is moved up by 0.46 eV, which makes the least direct gap 2.37 eV, as in HSE06. The band gap in HSE06 is 2.04 eV, and without phonons nothing is absorbed between the two.", "The transition across r²SCAN+rVV10's least direct gap, at the zone-boundary point k = (0, 1, 0), is weak: its Kane energy 2|p|²/m is 0.13 eV, as a mean over polarisations (0.07 along a, 0.00 along b and 0.31 along c). That is summed over the 2 transitions within about 0.03 eV of the lowest. The first transition at that point whose mean Kane energy is 1 eV or more lies 1.45 eV higher.", "Some polarisation reaches 1 per μm at 2.41 eV, and at 3.17 eV all of them do, a spread of 0.76 eV. By axis, it is first reached at 2.41 eV along a, 2.88 eV along b and 3.17 eV along c.", "Up to 9 eV, the mean ε₂, smoothed by 0.1 eV, has a peak of 13 at 4.4 eV.", "The mean index rises by 0.1770 from 656 to 486 nm, for an Abbe number of 9.9, which doesn't count, since the crystal absorbs at or near those wavelengths.", "Sunlight (AM1.5G) offers 13.7 mA/cm² above the band gap of 2.04 eV, of which a film 500 nm thick on a mirror, with no reflection at its front, absorbs 5.8 by direct transitions. With only the radiative loss of a perfect absorber with that gap, a film's efficiency would be 9.2%. With so indirect a gap a real film also absorbs with a phonon's help, as silicon does, and could be far more efficient."]}, "run_times": {"this_property": ["Our DFT code, HSE06 single point (12 atoms, 48 k-points): 92 s on 16 vCPUs (Intel Xeon).", "Our DFT code, r²SCAN+rVV10 single point with independent-particle optics (12 atoms, 81 k-points, 165 bands, k·p interpolation between the k-points): 3.1 min on 4 vCPUs (Intel Xeon).", "Our DFT code, r²SCAN+rVV10 single point with independent-particle optics (12 atoms, 81 k-points, 1 k-point for the optics, 42 empty bands): 70 s on 4 vCPUs (Intel Xeon).", "Together these used 42 vCPU-minutes."]}}